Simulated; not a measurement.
{"formula": "ZrSiS", "space_group": "P4/nmm", "property": "the optical frequencies, with the atoms that move in each", "method": {"name": "lattice dynamics at Γ, starting from the crystal as relaxed in r²SCAN+D3", "program": "our DFT code", "run_in": "r²SCAN+D3", "as_run": ["Our DFT code calculated the vibrations at Γ by perturbation theory in r²SCAN+D3, for the relaxed crystal."], "in_general": "The harmonic frequencies at the zone centre of the primitive cell are calculated in the ground state's own method and magnetic order, for a metal or an insulator. They leave out the longitudinal shift, anharmonicity and the rest of the zone, so they can't show that a crystal is stable. Against 15 or more crystals' measurements, r²SCAN's and HSE06's highest frequency was typically 2 or 3% off, more if soft. Our DFT code gives the force constants, or VASP the forces on displaced atoms, from which our own scripts take them. The scripts impose the crystal's symmetry and the acoustic sum rule, and find the modes."}, "notes": ["Our DFT code calculated the vibrations at Γ by perturbation theory in r²SCAN+D3, for the relaxed crystal."], "structure": {"origin_choice": 2, "cell": {"a": 3.536, "c": 8.079}, "sites": [["Zr", "2c", 0.25, 0.25, 0.2694], ["Si", "2a", 0.75, 0.25, 0], ["S", "2c", 0.25, 0.25, 0.6222]], "relaxed_in": "r²SCAN+D3", "starting_structure": "a measured one from the Crystallography Open Database"}, "values": {"lowest_optical_vibration_at_Γ_in_cm⁻¹": 135, "highest_vibration_at_Γ_without_the_longitudinal_shift_in_cm⁻¹": 353}, "notes_on_the_results": {"notes": ["Optical vibrations at Γ in cm⁻¹, each with the element that has the largest share of its kinetic energy: 135 (×2, 84% Zr), 200 (×2, 77% Si), 206 (82% Zr), 277 (79% S), 289 (×2, 62% S), 306 (82% S), 314 (100% Si), 321 (×2, 68% S), 352 (×2, 76% Si), 353 (76% Si).", "Each element's frequency in cm⁻¹, if one of its atoms moved in every primitive cell, all in step, with the other atoms held, as a root mean square over sites and directions: Zr 192, Si 289 and S 274. That leaves out the forces between an atom and its own copies, the nearest 3.5 Å away, so an atom that moved alone could be far faster. The root mean square of all the frequencies at Γ, with the three acoustic ones as zero, is 255 cm⁻¹."]}, "run_times": {"this_calculation": ["Our DFT code, r²SCAN+D3 DFPT Γ-point phonons with their ground state (6 atoms, 864 k-points): 45 s on 16 vCPUs (AMD EPYC)."]}}